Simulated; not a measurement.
{"series": "Wet etching by H₃PO₄, with 3 further water molecules: M(OH)₃–NH₂", "what_changes": "the element M", "about": "These values are gathered from the members' own records, and the series may have further members that aren't given here. A pair of members is compared in the methods that have both. The methods disagree on it if two put it in opposite orders, each by more than any stated margin, and it's otherwise too close to tell if one is within that margin. Signs are counted likewise. A percentage is null where the mean size is within the margin. Agreement between methods doesn't show that they're right.", "quantities": [{"quantity": "the free-energy barrier at 25 °C, in kJ/mol, as the largest rise from the separate reactants, their complex or an intermediate", "methods_and_checks": ["Each cluster is a free molecule, whose name gives the bond that breaks after a dash, or as atoms 1 and 2 of its SMILES, and one step's rate isn't a film's etch rate. The functionals' values are def2-TZVPD single points by PySCF 2.15.1, in SMD water unless another continuum is named, on B3LYP-D4's structures, which a learned potential proposed, and with B3LYP-D4's vibrations. Any CCSD(T) is Psi4 1.11's DLPNO, with MP2's correction to the basis limit and ωB97M-V's solvation. The separate reactants are the cluster alone, and the etchant with its waters, each at 1 mol/L but for water, which is pure. Every method's barrier is along the path whose top is the lowest found by ωB97M-V, though it may start from a minimum beside that path, and every method's highest free energy is on that same path, which needn't be the lowest by the other methods. These calculations missed their check against measurements. ωB97M-V's barriers are 13 kJ/mol (17%) off on average for molecules in water, and order 49 of 53 clearly different pairs rightly, but its differences are about as far off as the measured ones are large. Against films' etch rates it's 27 kJ/mol (30%) off for Si, Ge and their compounds, and 44 (54%) too low for metals' oxides. It orders only 24 of 35 clear pairs of films rightly, and wrongly makes nitride faster than silica in dilute HF, and Ge slower than Si in H₂O₂.", {"for": ["Ti(OH)₃–NH₂", "Zr(OH)₃–NH₂"], "about": "A metal starts with at most four neighbours here, fewer than it has in many solids, and so may react far more easily than its film. Its levels include its uptake of water, which is taken to be fast, so they aren't like for like with a nonmetal's. It can take up only the case's own few waters, which it shares with any second metal, so it may still have too few."}], "members": [{"member": "Si(OH)₃–NH₂", "note": "Associative.", "ωB97M-V": 26.3, "PBE0-D3(BJ)": 27.2, "r²SCAN-D4": 25.5, "LC-ωPBE-D3(BJ)": 32.2, "CCSD(T)": 28.9, "ωB97M-V in C-PCM": 20.9}, {"member": "Ge(OH)₃–NH₂", "note": "Associative.", "ωB97M-V": 41.9, "PBE0-D3(BJ)": 41.8, "r²SCAN-D4": 45.7, "LC-ωPBE-D3(BJ)": 45.5, "ωB97M-V in C-PCM": 37.3}, {"member": "Ti(OH)₃–NH₂", "note": "Binding first. The cluster's form has NH₃(Ti) and O(Ti) in place of the named form's NH₂(Ti) and OH(Ti), since none was found that is clearly lower by ωB97M-V.", "ωB97M-V": 43.8, "PBE0-D3(BJ)": 48.4, "r²SCAN-D4": 45.8, "LC-ωPBE-D3(BJ)": 47.2, "ωB97M-V in C-PCM": 50.1}, {"member": "Zr(OH)₃–NH₂", "note": "Binding first. The cluster's form has NH₃(Zr) and O(Zr) in place of the named form's NH₂(Zr) and OH(Zr), since none was found that is clearly lower by ωB97M-V. Its record lists a doubt.", "ωB97M-V": 47.2, "PBE0-D3(BJ)": 44.1, "r²SCAN-D4": 43.4, "LC-ωPBE-D3(BJ)": 47.9, "ωB97M-V in C-PCM": 56.8}], "agreement": {"margin": 4.0, "all methods": {"on_each_member's_sign": {"agree": 4, "disagree": 0}, "on_each_pair's_order": {"agree": 3, "disagree": 1, "too_close_to_tell": 2}}, "PBE0-D3(BJ) against ωB97M-V": {"on_each_member's_sign": {"agree": 4, "disagree": 0}, "on_each_pair's_order": {"agree": 3, "disagree": 0, "too_close_to_tell": 3}, "mean_difference": 0.575, "mean_absolute_difference_as_percent_of_the_mean_size": 5.5, "mean_absolute_difference_in_changes_between_members_as_percent_of_their_mean_size": 37.3}, "r²SCAN-D4 against ωB97M-V": {"on_each_member's_sign": {"agree": 4, "disagree": 0}, "on_each_pair's_order": {"agree": 3, "disagree": 0, "too_close_to_tell": 3}, "mean_difference": 0.3, "mean_absolute_difference_as_percent_of_the_mean_size": 6.5, "mean_absolute_difference_in_changes_between_members_as_percent_of_their_mean_size": 39.6}, "LC-ωPBE-D3(BJ) against ωB97M-V": {"on_each_member's_sign": {"agree": 4, "disagree": 0}, "on_each_pair's_order": {"agree": 3, "disagree": 0, "too_close_to_tell": 3}, "mean_difference": 3.4, "mean_absolute_difference_as_percent_of_the_mean_size": 8.5, "mean_absolute_difference_in_changes_between_members_as_percent_of_their_mean_size": 24.5}, "ωB97M-V in C-PCM against ωB97M-V": {"on_each_member's_sign": {"agree": 4, "disagree": 0}, "on_each_pair's_order": {"agree": 4, "disagree": 0, "too_close_to_tell": 2}, "mean_difference": 1.47, "mean_absolute_difference_as_percent_of_the_mean_size": 16.3, "mean_absolute_difference_in_changes_between_members_as_percent_of_their_mean_size": 86.5}}}, {"quantity": "the path's highest free energy above the separate reactants at 25 °C, in kJ/mol", "methods_and_checks": ["Each cluster is a free molecule, whose name gives the bond that breaks after a dash, or as atoms 1 and 2 of its SMILES, and one step's rate isn't a film's etch rate. The functionals' values are def2-TZVPD single points by PySCF 2.15.1, in SMD water unless another continuum is named, on B3LYP-D4's structures, which a learned potential proposed, and with B3LYP-D4's vibrations. Any CCSD(T) is Psi4 1.11's DLPNO, with MP2's correction to the basis limit and ωB97M-V's solvation. The separate reactants are the cluster alone, and the etchant with its waters, each at 1 mol/L but for water, which is pure. Every method's barrier is along the path whose top is the lowest found by ωB97M-V, though it may start from a minimum beside that path, and every method's highest free energy is on that same path, which needn't be the lowest by the other methods. These calculations missed their check against measurements. ωB97M-V's barriers are 13 kJ/mol (17%) off on average for molecules in water, and order 49 of 53 clearly different pairs rightly, but its differences are about as far off as the measured ones are large. Against films' etch rates it's 27 kJ/mol (30%) off for Si, Ge and their compounds, and 44 (54%) too low for metals' oxides. It orders only 24 of 35 clear pairs of films rightly, and wrongly makes nitride faster than silica in dilute HF, and Ge slower than Si in H₂O₂.", {"for": ["Ti(OH)₃–NH₂", "Zr(OH)₃–NH₂"], "about": "A metal starts with at most four neighbours here, fewer than it has in many solids, and so may react far more easily than its film. Its levels include its uptake of water, which is taken to be fast, so they aren't like for like with a nonmetal's. It can take up only the case's own few waters, which it shares with any second metal, so it may still have too few."}], "members": [{"member": "Si(OH)₃–NH₂", "ωB97M-V": 2.6, "PBE0-D3(BJ)": -2.5, "r²SCAN-D4": -9.3, "LC-ωPBE-D3(BJ)": 3.3, "CCSD(T)": 8.4, "ωB97M-V in C-PCM": -0.5}, {"member": "Ge(OH)₃–NH₂", "ωB97M-V": 5.0, "PBE0-D3(BJ)": 1.2, "r²SCAN-D4": -5.3, "LC-ωPBE-D3(BJ)": 7.4, "ωB97M-V in C-PCM": 6.2}, {"member": "Ti(OH)₃–NH₂", "ωB97M-V": -13.5, "PBE0-D3(BJ)": -9.3, "r²SCAN-D4": -19.0, "LC-ωPBE-D3(BJ)": -8.2, "ωB97M-V in C-PCM": -21.1}, {"member": "Zr(OH)₃–NH₂", "ωB97M-V": -96.0, "PBE0-D3(BJ)": -81.4, "r²SCAN-D4": -95.6, "LC-ωPBE-D3(BJ)": -94.0, "ωB97M-V in C-PCM": -121.4}], "agreement": {"margin": 4.0, "all methods": {"on_each_member's_sign": {"agree": 2, "disagree": 2}, "on_each_pair's_order": {"agree": 5, "disagree": 0, "too_close_to_tell": 1}}, "PBE0-D3(BJ) against ωB97M-V": {"on_each_member's_sign": {"agree": 2, "disagree": 0, "too_close_to_tell": 2}, "on_each_pair's_order": {"agree": 5, "disagree": 0, "too_close_to_tell": 1}, "mean_difference": 2.47, "mean_absolute_difference_as_percent_of_the_mean_size": 23.7, "mean_absolute_difference_in_changes_between_members_as_percent_of_their_mean_size": 21.0}, "r²SCAN-D4 against ωB97M-V": {"on_each_member's_sign": {"agree": 2, "disagree": 1, "too_close_to_tell": 1}, "on_each_pair's_order": {"agree": 5, "disagree": 0, "too_close_to_tell": 1}, "mean_difference": -6.82, "mean_absolute_difference_as_percent_of_the_mean_size": 24.0, "mean_absolute_difference_in_changes_between_members_as_percent_of_their_mean_size": 13.1}, "LC-ωPBE-D3(BJ) against ωB97M-V": {"on_each_member's_sign": {"agree": 3, "disagree": 0, "too_close_to_tell": 1}, "on_each_pair's_order": {"agree": 5, "disagree": 0, "too_close_to_tell": 1}, "mean_difference": 2.6, "mean_absolute_difference_as_percent_of_the_mean_size": 8.9, "mean_absolute_difference_in_changes_between_members_as_percent_of_their_mean_size": 4.5}, "ωB97M-V in C-PCM against ωB97M-V": {"on_each_member's_sign": {"agree": 3, "disagree": 0, "too_close_to_tell": 1}, "on_each_pair's_order": {"agree": 5, "disagree": 0, "too_close_to_tell": 1}, "mean_difference": -8.73, "mean_absolute_difference_as_percent_of_the_mean_size": 31.9, "mean_absolute_difference_in_changes_between_members_as_percent_of_their_mean_size": 26.4}}}, {"quantity": "the free energy of the whole reaction with the neutral reagent, between separate molecules with no explicit water at 25 °C, in kJ/mol", "methods_and_checks": ["Each cluster is a free molecule, whose name gives the bond that breaks after a dash, or as atoms 1 and 2 of its SMILES, and one step's rate isn't a film's etch rate. The functionals' values are def2-TZVPD single points by PySCF 2.15.1, in SMD water unless another continuum is named, on B3LYP-D4's structures, which a learned potential proposed, and with B3LYP-D4's vibrations. Any CCSD(T) is Psi4 1.11's DLPNO, with MP2's correction to the basis limit and ωB97M-V's solvation. The separate reactants are the cluster alone, and the etchant with its waters, each at 1 mol/L but for water, which is pure.", "Against eight measured equilibria, ωB97M-V's net reactions are 28 kJ/mol (109%) too favourable for the four in which HF replaces a borate's OH, and 6 (47%) off on average for the rest."], "members": [{"member": "Si(OH)₃–NH₂", "ωB97M-V": -37.0, "PBE0-D3(BJ)": -35.3, "r²SCAN-D4": -38.9, "LC-ωPBE-D3(BJ)": -35.6, "CCSD(T)": -39.1, "ωB97M-V in C-PCM": -44.4}, {"member": "Ge(OH)₃–NH₂", "ωB97M-V": -16.1, "PBE0-D3(BJ)": -15.3, "r²SCAN-D4": -18.9, "LC-ωPBE-D3(BJ)": -14.9, "CCSD(T)": -15.1, "ωB97M-V in C-PCM": -18.8}, {"member": "Ti(OH)₃–NH₂", "note": "The form of [NH2][Ti]([OH])([OH])[OH] that is used has NH₃(Ti) and O(Ti) in place of the named form's NH₂(Ti) and OH(Ti), since none was found that is clearly lower by ωB97M-V.", "ωB97M-V": -26.4, "PBE0-D3(BJ)": -28.3, "r²SCAN-D4": -29.9, "LC-ωPBE-D3(BJ)": -23.8, "CCSD(T)": 3.9, "ωB97M-V in C-PCM": -31.5}, {"member": "Zr(OH)₃–NH₂", "note": "The form of [NH2][Zr]([OH])([OH])[OH] that is used has NH₃(Zr) and O(Zr) in place of the named form's NH₂(Zr) and OH(Zr), since none was found that is clearly lower by ωB97M-V.", "ωB97M-V": -89.6, "PBE0-D3(BJ)": -86.0, "r²SCAN-D4": -84.9, "LC-ωPBE-D3(BJ)": -91.5, "CCSD(T)": -71.5, "ωB97M-V in C-PCM": -90.2}], "agreement": {"margin": 4.0, "all methods": {"on_each_member's_sign": {"agree": 3, "disagree": 0, "too_close_to_tell": 1}, "on_each_pair's_order": {"agree": 5, "disagree": 1}}, "PBE0-D3(BJ) against ωB97M-V": {"on_each_member's_sign": {"agree": 4, "disagree": 0}, "on_each_pair's_order": {"agree": 6, "disagree": 0}, "mean_difference": 1.05, "mean_absolute_difference_as_percent_of_the_mean_size": 4.7, "mean_absolute_difference_in_changes_between_members_as_percent_of_their_mean_size": 7.5}, "r²SCAN-D4 against ωB97M-V": {"on_each_member's_sign": {"agree": 4, "disagree": 0}, "on_each_pair's_order": {"agree": 6, "disagree": 0}, "mean_difference": -0.875, "mean_absolute_difference_as_percent_of_the_mean_size": 7.6, "mean_absolute_difference_in_changes_between_members_as_percent_of_their_mean_size": 11.0}, "LC-ωPBE-D3(BJ) against ωB97M-V": {"on_each_member's_sign": {"agree": 4, "disagree": 0}, "on_each_pair's_order": {"agree": 6, "disagree": 0}, "mean_difference": 0.825, "mean_absolute_difference_as_percent_of_the_mean_size": 4.2, "mean_absolute_difference_in_changes_between_members_as_percent_of_their_mean_size": 5.9}, "CCSD(T) against ωB97M-V": {"on_each_member's_sign": {"agree": 3, "disagree": 0, "too_close_to_tell": 1}, "on_each_pair's_order": {"agree": 5, "disagree": 1}, "mean_difference": 11.8, "mean_absolute_difference_as_percent_of_the_mean_size": 30.5, "mean_absolute_difference_in_changes_between_members_as_percent_of_their_mean_size": 49.5}, "ωB97M-V in C-PCM against ωB97M-V": {"on_each_member's_sign": {"agree": 4, "disagree": 0}, "on_each_pair's_order": {"agree": 6, "disagree": 0}, "mean_difference": -3.95, "mean_absolute_difference_as_percent_of_the_mean_size": 9.3, "mean_absolute_difference_in_changes_between_members_as_percent_of_their_mean_size": 9.9}}}]}